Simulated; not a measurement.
{"molecule": "La(OH)(OEt)2", "what": "The cross section and rate for the ionisation of diethoxo(hydroxo)lanthanum by electrons, with its polarisability, in the gas", "formula": "C4H11LaO3", "ligands": {"OH": "hydroxo", "OEt": "ethoxo"}, "about": "Each species is calculated as one molecule in vacuum, in its lowest form found. Molecules are chosen to fill series, and some have never been made.", "series": ["The ions of M(OH)(OEt)2, in the gas", "The ions of La(OEt)2X, in the gas", "The ions of La(OH)X2, in the gas", "The ions of La(OH)₃₋ₙ(OEt)ₙ, in the gas"], "method": {"structure": "The lowest form found of the neutral, a singlet, from starts that the learned potential OrbMol-v2 proposed. It was relaxed in ωB97X-D3(BJ), in PySCF.", "cross_section": "The binary-encounter-Bethe (BEB) model of Kim and Rudd (Phys. Rev. A 50, 3954), a formula with no fitted constant, on the binding and kinetic energies of Hartree–Fock orbitals from PySCF 2.15.1. Those are in def2-TZVP. The level with the largest share (98%) of the orbital that ωB97X-D3(BJ)'s ion lacks is moved to ωB97M-V's vertical ionisation energy, as is any that lies above that, and the others keep Hartree–Fock's energies, which are often too deep. The rates depend strongly on those levels, so they're rougher than the peak. It's the total over all the ions that a collision gives, but leaves out excitation followed by autoionisation. Orbitals of like energies are listed together. Atoms beyond Ne have that basis uncontracted, and SBKJC core potentials, after Huo and Kim (Chem. Phys. Lett. 319, 576). Ionisation from those cores is left out.", "on_G₀W₀'s_levels": "The same sum, on ωB97X-D3(BJ)'s orbitals in that basis, with their binding energies from PySCF's G₀W₀ (density-fitted, by analytic continuation), and with no level moved. Each estimates a band of the photoelectron spectrum, without spin–orbit coupling, though beyond about 20 eV a real band often breaks up into satellites. Levels that DFT puts deeper than 40 eV only keep DFT's energies, and are marked so. A level's make-up is Löwdin's, in the free atoms' orbitals.", "dipole_and_polarisability": "ωB97M-V without its VV10 term, in PySCF, with all electrons in x2c-TZVPPall and diffuse functions. The polarisability is the electronic part alone, from the dipole in small static fields."}, "checks_against_measurements": ["On 1 measured peak cross section of a transition metal's compound, BEB on Hartree–Fock's levels is off by 0.30 Å² (2.0%), but that is too few to judge. BEB on G₀W₀'s levels is off by 9.7%.", "The rates, and the cross sections away from the peak, aren't checked.", "On 23 measured first photoelectron bands of transition metals' compounds (mostly closed shells), G₀W₀ is off by a mean of 0.25 eV (2.6%) and at most 0.7 eV, which passes the limit of 5% that was set beforehand. Their deeper levels aren't checked.", "On 16 measured polarisabilities (of hydrides, halides, three metallocenes and OsO4), ωB97M-V is off by a mean of 0.31 Å³ (3.6%), which passes the limit of 6% that was set beforehand, as do its trends. It had no case like this one, so this counts as unchecked."], "vertical_ionisation_energy_eV": {"ωB97M-V": 9.12, "PBE0-D3(BJ)": 8.62, "r²SCAN-D4": 8.23, "B2GP-PLYP-D3(BJ)": 9.22, "CCSD(T)": 9.28}, "Hartree–Fock_orbitals_[binding_eV,kinetic_eV,electrons]": [[10.7, 51.3, 6, "moved to the ionisation energy"], [10.9, 49.4, 2], [12.0, 55.2, 4], [13.6, 34.1, 6], [13.8, 33.8, 2], [14.7, 44.0, 4], [15.9, 37.5, 2], [16.0, 47.0, 2], [16.3, 41.7, 2], [16.7, 28.6, 4], [21.5, 39.0, 4], [26.0, 37.4, 4], [27.3, 28.8, 4], [27.9, 30.4, 2], [33.9, 69.9, 2], [34.9, 66.0, 4], [48.1, 17.2, 2], [305.5, 436.0, 8], [557.5, 794.4, 6]], "BEB_cross_section_Å²": {"10 eV": 0.315, "12 eV": 1.16, "15 eV": 3.12, "20 eV": 7.51, "30 eV": 14.0, "50 eV": 20.0, "70 eV": 21.6, "100 eV": 21.4, "200 eV": 17.4, "500 eV": 10.4, "1000 eV": 6.36}, "its_peak": {"eV": 80, "Å²": 21.7}, "BEB_rate_coefficient_for_Maxwellian_electrons_m³_per_s": {"kT = 2 eV": {"value": 6.1e-16, "with_the_methods'_highest_and_lowest_ionisation_energies": [5.7e-16, 9.9e-16]}, "kT = 3 eV": {"value": 4.5e-15, "with_the_methods'_highest_and_lowest_ionisation_energies": [4.3e-15, 6.1e-15]}, "kT = 5 eV": {"value": 2.8e-14, "with_the_methods'_highest_and_lowest_ionisation_energies": [2.7e-14, 3.3e-14]}, "kT = 10 eV": {"value": 1.4e-13, "with_the_methods'_highest_and_lowest_ionisation_energies": [1.4e-13, 1.6e-13]}}, "on_G₀W₀'s_levels": {"G₀W₀_levels_[binding_eV,kinetic_eV,electrons,make-up]": [[9.4, 54.4, 6, "71% O 2p"], [9.6, 51.6, 2, "65% O 2p"], [10.5, 55.4, 4, "89% O 2p"], [12.7, 34.2, 6, "46% C 2p, 35% H 1s"], [13.0, 35.6, 2, "43% C 2p, 33% H 1s"], [13.4, 43.7, 4, "52% C 2p, 31% O 2p"], [14.6, 51.3, 2, "57% O 2p"], [14.7, 37.6, 2, "47% C 2p, 23% O 2p"], [15.0, 40.4, 2, "38% C 2p, 34% O 2p"], [15.5, 27.5, 4, "58% C 2p, 25% H 1s"], [19.4, 40.5, 4, "31% H 1s, 30% C 2s"], [23.0, 41.2, 4, "44% C 2s, 26% H 1s"], [24.7, 35.0, 2, "68% La 5p"], [25.1, 30.4, 2, "67% La 5p"], [25.3, 25.6, 2, "94% La 5p"], [29.2, 65.5, 4, "64% O 2s"], [29.6, 62.8, 2, "59% O 2s"], [43.3, 17.3, 2, "97% La 5s", "DFT's"], [279.5, 435.6, 8, "99% C 1s", "DFT's"], [521.2, 793.8, 6, "100% O 1s", "DFT's"]], "BEB_cross_section_Å²": {"10 eV": 0.226, "12 eV": 1.37, "15 eV": 3.91, "20 eV": 9.03, "30 eV": 16.3, "50 eV": 22.7, "70 eV": 24.2, "100 eV": 23.8, "200 eV": 19.2, "500 eV": 11.4, "1000 eV": 6.94}, "its_peak": {"eV": 77, "Å²": 24.3}, "BEB_rate_coefficient_for_Maxwellian_electrons_m³_per_s": {"kT = 2 eV": 7.1e-16, "kT = 3 eV": 5.4e-15, "kT = 5 eV": 3.3e-14, "kT = 10 eV": 1.7e-13}, "agreement": "Its first level, at 9.37 eV, is 3% above ωB97M-V's vertical ionisation energy. Its peak is 12% above that on Hartree–Fock's levels, and its rate at kT = 3 eV is 19% above theirs."}, "in_ωB97M-V": {"dipole_moment_D": 2.31, "mean_polarisability_Å³": 16.1}, "atoms_in_ωB97X-D3(BJ)_Å": "La 0.000 0.000 0.000; O -1.763 1.151 -0.620; H -2.476 1.753 -0.828; C 3.775 1.797 -0.184; C 3.134 1.031 -1.336; O 1.890 0.508 -0.976; H 3.135 2.642 0.121; H 3.909 1.138 0.690; H 4.762 2.200 -0.468; H 3.027 1.705 -2.211; H 3.811 0.214 -1.654; C 2.003 0.151 3.694; C 0.597 -0.404 3.488; O 0.228 -0.388 2.141; H 2.289 0.134 4.759; H 2.063 1.193 3.338; H 2.739 -0.444 3.128; H -0.124 0.186 4.088; H 0.551 -1.440 3.880", "run_times": ["ωB97X-D3(BJ) relaxations of a neutral species, with its vibrations, and its single points in four functionals and with spin–orbit coupling, and its ions at that structure, its Hartree–Fock orbitals and its dipole in small fields, in PySCF (19 atoms): 1,473 s on 8 vCPUs (AMD EPYC).", "ωB97X-D3(BJ) single points of a neutral and its cation, with the neutral's Hartree–Fock orbitals and G0W0 levels, in PySCF (19 atoms): 177 s on 8 vCPUs (Intel Xeon)."]}